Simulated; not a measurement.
{"formula": "La2Al3Si2", "space_group": "C2/m", "property": "optical response and colour of a metal", "method": {"name": "r²SCAN", "program": "dft", "known_error": "In our tests on 21 metals, its reflectance near 633 nm missed the measured one by 4 percentage points in the median, but by 19 to 28 in copper, TiN and AuAl₂, and in an earlier test by 38 in VN."}, "notes": ["The spectrum is that of independent particles, without local fields or spin–orbit coupling. The free electrons' damping isn't calculated, but taken as 0.1 eV. The transitions between bands are smeared by 0.1 eV, and their lifetimes, which would smooth peaks and dips, are left out.", "A reflectance is a flat surface's at normal incidence, and the colour is that of its mirror reflection in daylight. They and ε are means over polarisations. The film is free-standing and has that mean ε, and the sunlight is AM1.5G. The sphere is far smaller than the wavelength, and a value for a range is a mean over photon energy.", "r²SCAN misplaces the f levels of La, so the transitions from or to them are unreliable.", "The lowest plasmon is taken as the first energy at which ε₁ rises through zero with an ε₂ under 2, or under 5 if that zero is sharp. The strongest peak of energy loss can lie far higher. Over 8 eV ε₁ often grazes zero, so the plasmon can be many eV wide, and another zero could have counted. Its energy hasn't been tested against measurement."], "structure": {"cell": {"a": 10.736, "b": 4.226, "c": 6.853, "beta": 102.83}, "sites": [["La", "4i", 0.3774, 0, 0.6751], ["Al", "2a", 0, 0, 0], ["Al", "4i", 0.3084, 0, 0.1296], ["Si", "4i", 0.0868, 0, 0.6471]], "relaxed_in": "r²SCAN", "starting_structure": "a calculated one from the Alexandria database"}, "values": {"unscreened_plasma_energy_of_free_electrons_eV": 3.96, "least_unscreened_plasma_energy_over_polarisations_eV": 3.39, "polarisation_of_plasmon_and_onset": "in the direction in which the crystal conducts best", "lowest_plasmon_eV": 14.06, "interband_onset_eV": null, "reflectance_percent": {"450 nm": 58, "550 nm": 58, "633 nm": 57, "650 nm": 57}, "permittivity_at_633_nm": {"ε1": 1.5, "ε2": 27}, "interband_ε2": {"0.5 eV": 40, "0.75 eV": 44, "1 eV": 41, "1.25 eV": 35, "1.5 eV": 31, "2 eV": 27, "3 eV": 18, "5 eV": 7.9}, "colour_CIELAB": {"L*": 81, "a*": -1, "b*": 0, "C*": 1}, "sunlight_absorbed_by_an_opaque_piece_percent": 39, "daylight_through_a_10_nm_film_percent": 17, "width_of_hyperbolic_range_eV": 0.0, "absorption_of_a_small_sphere_in_water_um2_per_um3": {"400 to 700 nm": 12, "700 to 1350 nm": 4.3}, "mean_interband_ε2_from_800_to_2500_nm": 38}, "ground_state": {"method": "r²SCAN", "program": "dft", "energy_above_hull_meV_per_atom": 143, "magnetic_order": "none"}, "notes_on_the_results": {"notes": ["The free electrons' plasma energy is 3.96 eV (4.2 at 30° from a, 4.2 along b and 3.4 at 17° from c). The plasmon is given for light polarised in the direction in which the crystal conducts best. That polarisation's ε₁ first rises through zero at 0.67 eV, but with an ε₂ of 46 that is too damped to count as a plasmon. The lowest zero that is sharp, or has little loss, is the plasmon at 14.06 eV.", "For light polarised in the direction in which the crystal conducts best, the ε₂ of the transitions between bands is already over 1 at 0.3 eV, the lowest energy that is looked at, so no onset is given. A clear window, in which it stays under 1 just above the plasmon, is looked for only where the plasmon lies under 5 eV.", "At 633 nm, by axis, ε is −1.4 + 28i at 21° from c, 2.6 + 31i at 33° from a and 3.4 + 22i along b. Depending on the polarisation, the reflectance runs from 52 to 61%, a contrast of 9 points.", "The absorption of a small sphere of it in water has no strong, clear peak between 0.5 and 5 eV, but rises to 68 μm² per μm³ by 5 eV. The sphere's plasmon needs ε₁ near −3.5 and a small ε₂.", "From 0.49 eV to 2.44 eV, ε₁ is negative for one polarisation and positive for another. But to count as hyperbolic it has to be larger in size than ε₂ in both, and no such range is 0.05 eV wide. Within that stretch it comes nearest at 0.61 eV, where ε is −15 + 54i along b and 12 + 42i at 17° from c."]}, "run_times": {"this_property": ["r²SCAN single point with independent-particle optics (7 atoms, 480 k-points, 240-point k-mesh for the optics, 88 bands, k·p interpolation between the k-points): 53 s on 4 vCPUs (AMD EPYC)."]}}